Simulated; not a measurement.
{"formula": "Rb3NbTe2Se2", "space_group": "Fmm2", "property": "relaxed structure and formation energy", "method": {"name": "r²SCAN+rVV10", "program": "dft"}, "notes": ["A learned potential took the relaxation's first steps, and DFT finished it. No distortion of lower symmetry was looked for, except any that an order of spins or orbitals brings, so the crystal may be unstable against one.", "The values with spin–orbit coupling rest on a further run, with no atom moved. All the others leave it out.", "The hull is built from a list of measured and predicted phases of these elements, in the same method. Most of those were relaxed by a learned potential and then loosely by DFT, which in a few left the potential's cell as it was.", "In our tests the cohesive energies of 22 transition metals missed by 0.4 eV per atom on average, and a compound carries its elements' errors in proportion.", "A label such as Rb1 counts that element's sites, in the structure's order.", "The formation energy is relative to bcc Rb, bcc Nb, trigonal Te and trigonal Se.", "Our list of phases has no other structure of this formula, so none was compared.", "The gap in r²SCAN+rVV10 is typically 20 to 30% too narrow, by our tests."], "values": {"formation_energy_eV_per_atom": -1.136, "energy_above_hull_meV_per_atom": 30, "cohesive_energy_eV_per_atom": 3.6, "band_gap_eV": 1.66, "gap_is_direct": true, "least_direct_gap_eV": 1.66, "density_g_per_cm3": 4.07, "volume_Å3_per_atom": 38.87, "magnetic_order": "none", "formation_energy_with_spin_orbit_eV_per_atom": -1.134, "band_gap_with_spin_orbit_eV": 1.57, "least_direct_gap_with_spin_orbit_eV": 1.57, "dimensions_of_bonding": 3, "is_polar": true, "nearest_neighbours_Å": {"Nb–Se": 2.38, "Nb–Te": 2.66, "Rb–Se": 3.39}, "neighbours": {"Rb1": "4 Se (2 at 3.45 and 2 at 3.89 Å), 4 Te (2 at 3.75 and 2 at 4.43 Å), 1 Nb at 4.26 Å and 4 Rb at 4.32 Å [RbSe₄Te₄ triangular dodecahedron]", "Rb2": "2 Se at 3.39 Å and 4 Te (2 at 3.65 and 2 at 3.67 Å)", "Nb": "2 Se at 2.38 Å (108° apart) and 2 Te at 2.66 Å [NbSe₂Te₂ tetrahedron]", "Te": "1 Nb at 2.66 Å and 6 Rb (5 at 3.65 to 3.75 and 1 at 4.43 Å)", "Se": "1 Nb at 2.38 Å and 4 Rb (2 at 3.39, 1 at 3.45 and 1 at 3.89 Å)"}, "lowest_mixture_of_other_formulas": [{"formula": "Rb3NbSe4", "space_group": "Pnma", "share_of_atoms": 0.5, "formation_energy_eV_per_atom": -1.34, "structure_is_by_analogy": true}, {"formula": "Rb3NbTe4", "space_group": "Pnma", "share_of_atoms": 0.5, "formation_energy_eV_per_atom": -0.991, "structure_is_by_analogy": true}], "energy_above_that_mixture_meV_per_atom": 30}, "structure": {"cell": {"a": 11.036, "b": 12.873, "c": 8.757}, "sites": [["Rb", "4a", 0, 0, 0], ["Rb", "8b", 0.25, 0.25, 0.094], ["Nb", "4a", 0, 0, 0.5136], ["Te", "8c", 0, 0.1721, 0.3461], ["Se", "8d", 0.175, 0, 0.6728]], "relaxed_in": "r²SCAN+rVV10", "before_relaxation": {"source": "a calculated one from the Open Quantum Materials Database", "space_group": "Fmm2", "cell": {"a": 11.526, "b": 12.916, "c": 8.819}, "sites": [["Rb", "4a", 0, 0, 0], ["Rb", "8b", 0.25, 0.25, 0.0886], ["Nb", "4a", 0, 0, 0.5138], ["Te", "8c", 0, 0.173, 0.3459], ["Se", "8d", 0.1681, 0, 0.674]]}}, "notes_on_the_results": {"notes": ["The relaxed crystal is itself among the listed phases, one from OQMD.", "No moments survive from a start with parallel spins.", "The band gap is direct, at the zone-boundary point k = (0, 0, 1). Here k is in the reciprocal axes of the conventional cell."], "on_the_method": {"known_error": "On compounds with a large volume per atom in our tests, it missed measured formation enthalpies by 0.06 eV per atom and volumes by 1.7% on average. Its competing phases and elements may have used any of our builds. Put on one zero, their energies agreed within 0.13 meV per atom in nine of ten, but about one magnetic run in fifty ended in another state."}}, "run_times": {"relaxation_and_ground_state": ["The learned potential PET-MAD, first guess at the structure, which DFT may not use (8 atoms): 16 s on 4 vCPUs (AMD EPYC).", "r²SCAN+rVV10 single point, 2 runs (8 atoms): 13 s (3×3×3 k-mesh) and 19 s (32 k-points, spin-polarised) on 4 vCPUs (Intel Xeon 6975P-C).", "r²SCAN+rVV10 relaxation (8 atoms, 32 k-points, 7 steps): 8 s on 16 vCPUs (AMD EPYC).", "r²SCAN+rVV10 relaxation (8 atoms, 147 k-points, 2 steps): 41 s on 4 vCPUs (Intel Xeon Platinum 8488C).", "r²SCAN+rVV10 single point with band energies, 2 runs (8 atoms, 32 k-points): 9 s (bands at 4 k-points) and 26 s (bands at 51 k-points) on 4 vCPUs.", "r²SCAN+rVV10+SOC single point with band energies (8 atoms, 3×3×3 k-mesh, bands at 8 k-points): 29 s on 4 vCPUs (Intel Xeon Platinum 8488C).", "Together these used 12 vCPU-minutes."]}}